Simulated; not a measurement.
{"formula": "Cu2ZnSnS4", "space_group": "I-4", "property": "point defect", "of": {"defect": "S vacancy"}, "method": {"name": "r²SCAN supercell at one k-point, searched from several starting structures in PBEsol, corrected for its size, and set against HSE06's band edges", "program": "VASP 6.6.1, with our DFT code for the band edges and the permittivity, and pydefect 0.10.1 for the correction", "known_error": "Seven anion vacancies' levels were 0.6 eV from measured ones on average; formation energies were 0.5 eV off for Schottky and Frenkel pairs, nearly all in halides, and a like calculation of neutral oxygen vacancies was 0.8 eV off."}, "notes": ["The remaining notes are on the crystal's structure and ground state.", "r²SCAN puts Cu's and Ag's filled d levels too high, so such a compound's gap is typically 0.6 to 1.1 eV too narrow, and can close."], "caution": "Some of these results are doubtful; see the notes after them.", "structure": {"cell": {"a": 5.414, "c": 10.823}, "sites": [["Cu", "2a", 0, 0, 0], ["Cu", "2c", 0, 0.5, 0.25], ["Zn", "2b", 0, 0, 0.5], ["Sn", "2d", 0, 0.5, 0.75], ["S", "8g", 0.2422, 0.2642, 0.3791]], "relaxed_in": "r²SCAN", "starting_structure": "a measured one from the Crystallography Open Database"}, "values": {"host_band_gap_eV": 1.31, "stable_charges": [0], "further_charges_may_be_stable": true, "transition_levels": [], "formation_energy_with_fermi_level_at_valence_band_top_eV": {"0": 1.12}, "formation_energy_with_fermi_level_in_mid_gap_eV": 1.12, "growth_for_these_energies": {"favours_the_defect": "most", "chemical_potentials_from_elements_at_0_K_eV": {"S": -0.84}, "in_equilibrium_with": ["elemental Cu", "solid SnS from the Materials Project", "solid ZnS from the Materials Project"]}, "opposite_growth": {"chemical_potentials_from_elements_at_0_K_eV": {"S": -0.51}, "in_equilibrium_with": ["solid ZnS from the Materials Project", "solid Cu₃SnS₄ from Alexandria", "solid Sn₂S₃ from the Materials Project"], "adds_to_formation_energy_eV": 0.33}}, "ground_state": {"method": "r²SCAN", "program": "our DFT code", "energy_above_hull_meV_per_atom": 2, "magnetic_order": "none"}, "notes_on_the_results": {"notes": ["Charges from +2 to 0 were calculated, in a supercell of 48 atoms whose images lie 10.1 Å apart. There, at one mean-value k-point, away from Γ, VASP relaxed six defect structures with PBEsol, and then, with r²SCAN, the best at each charge that the defect held. A relaxation stops, often at its first step in the second functional, once it is predicted to gain under 4 meV more in the first or 8 meV in the second, and that gain is counted. One that runs out of steps may have up to 50 meV left. The size correction (after Kumagai and Oba) uses a static permittivity of 10.8 to 11.3 by axis, from our DFT code's perturbation theory with r²SCAN. That functional gives this crystal a direct gap of only 0.48 eV, so the permittivity is a rough one, from a coarse k-mesh that avoids the points of high symmetry.", "Aligned by the mean electrostatic potential, HSE06's valence-band top lies 0.68 eV below r²SCAN's, and its conduction-band bottom 0.13 eV above r²SCAN's, whose gap is 0.49 eV with the supercell's settings. These values leave out spin–orbit coupling, which hardly changes the ground state's gap. Unless it is said below, a deep level stays put while those edges move, so its depth changes by that edge's shift.", "The defect is neutral at every Fermi level, with no level in the gap.", "At a charge of 0, its 2 nearest Cu (at first 2.30 Å away) move about 0.5 Å outwards, its nearest Zn (at first 2.34 Å away) moves about 0.45 Å outwards, and its nearest Sn (at first 2.44 Å away) moves about 0.6 Å inwards.", "These energies put the crystal 2 meV per atom above its competing phases of other formulas, which is within the functional's error, so it is taken as level with them, which narrows the chemical potentials' range or fixes them.", "No run was made at a negative charge, since the search stops where PBEsol shows no level of the defect's own for more electrons, so such a state isn't ruled out."]}, "run_times": {"this_property": ["Our DFT code, HSE06 single point with band energies (8 atoms, 5×5×5 k-mesh, bands at 1 k-point): 61 s on 16 vCPUs (AMD EPYC).", "Our DFT code, r²SCAN single point with band energies (8 atoms, 128 k-points, bands at 4 k-points): 10 s on 4 vCPUs (AMD EPYC).", "Our DFT code, r²SCAN DFPT permittivity and Born charges with their ground state (8 atoms, 4×4×4 k-mesh): 4.4 min on 4 vCPUs (AMD EPYC).", "Our DFT code, r²SCAN DFPT Γ-point phonons with their ground state (8 atoms, 4×4×4 k-mesh): 4.3 min on 16 vCPUs (AMD EPYC).", "pydefect, finite-size charge corrections, 3 runs: 2 s each on 4 vCPUs (AMD EPYC), summing to 6 s.", "Its runs, timed or not, include those on the perfect crystal, and any on an element, but not those behind its hull of competing phases."]}}